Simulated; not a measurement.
{"material": "amorphous Hf₆₃Si₃₀Zr₇ oxide", "family": "amorphous high-κ oxides", "design": {"base": "Hf", "second": "Zr", "second_percent": 7, "third": "Si", "third_percent": 30, "fourth": null, "fourth_percent": 0, "nitrogen": 0}, "nominal_atomic_percent": {"Hf": 21.0, "O": 66.67, "Si": 10.0, "Zr": 2.33}, "method": "One cell of this glass, which learned potentials quenched from the melt and DFT then relaxed. One cell's values scatter about the glass's. Springs kept the hot anions from pairing. So fast a quench leaves more disorder than a real glass has, and the composition may really crystallise or unmix. VASP then calculated the cells in r²SCAN+rVV10 at one k-point, without spin. A cell counts as relaxed if no force is over 0.15 eV/Å. A learned potential proposes how the ions follow a strain or a field, and directions in which it slides are pinned. That can leave one cell's modulus a fifth too high. The moduli are Voigt's averages, an upper bound. Neighbours are counted within 1.32 times the cation's usual distance to its three nearest anions, and their means are over the cations. The mean bond length averages each kind of bond's median. The formation energy is from the elements' crystals and molecules, whose runs had their own cutoff and k-meshes, with no correction. The electrons' responses are plain r²SCAN's. The spectrum is of independent electrons on a finer mesh, with the empty bands raised by HSE06's shift. Tauc's line is fitted where α is 30,000 to 200,000 per cm, and no gap is given where it ends well below the cells' lowest transitions. The index is at 633 nm, from ε∞ in a finite field, with that spectrum's dispersion.", "check_against_measurements": {"summary": "Against measurements on dense films and bulk glasses of oxides and oxynitrides, this method's mean error, and its root-mean-square error in a change, were: density 1% low and 5% (45 cases); Young's modulus 18% low and 21% (29 cases); index 1% high and 3% (34 cases); dielectric constant κ 3% low and 37% (76 cases); Tauc gap 13% low and 23% (31 cases, and 1 with no value). Over amorphous materials of all sorts, they were 1% high and 2% for 50 bond lengths, and 1% high and 13% for 53 coordination numbers. No formation energy or thermal conductivity was compared.", "properties": {"density": {"bar": "met", "least_change_taken_as_resolved": "12%"}, "Young's modulus": {"bar": "missed, with an error in a change of 21% (23% among films), against a bar of 11% and 64% for predicting no change", "least_change_taken_as_resolved": "26%"}, "refractive index": {"bar": "missed, with an error in a change of 4.1% among films, against a bar of 3.5% and 19% for predicting no change", "least_change_taken_as_resolved": "7%"}, "dielectric constant κ": {"bar": "missed, with an error in a change of 37% (45% among films), against a bar of 15% and 90% for predicting no change", "least_change_taken_as_resolved": "57%"}, "Tauc gap": {"bar": "missed, with an error in a change of 23%, against a bar of 9% and 39% for predicting no change", "least_change_taken_as_resolved": "26%"}, "mean bond length": {"bar": "missed, with an error in a change of 2.7% among films, against a bar of 2% and 22% for predicting no change", "least_change_taken_as_resolved": "4%"}, "mean coordination number": {"bar": "missed, with an error in a change of 13% (15% among films), against a bar of 10% and 69% for predicting no change", "least_change_taken_as_resolved": "17%"}}}, "atoms_in_the_cell": {"Hf": 21, "O": 66, "Si": 10, "Zr": 2}, "density_g_per_cm3": 6.877, "youngs_modulus_gpa": 111.571, "mean_coordination": 5.455, "mean_bond_length_angstrom": 2.006, "formation_energy_ev_per_atom": -3.46, "static_dielectric_constant": 13.219, "refractive_index": 1.903, "tauc_gap_ev": 5.549, "bulk_modulus_gpa": 90.883, "shear_modulus_gpa": 43.064, "electronic_dielectric_constant": 3.532, "hse06_gap_between_levels_at_gamma_ev": 5.308, "failures": [], "structure_from_the_learned_potential": {"cubic_cell_side_angstrom": 10.861, "positions_angstrom": {"Hf": [[4.462, 0.389, 5.479], [1.675, 1.202, 3.713], [8.772, 7.175, 2.826], [1.886, 1.731, 7.114], [1.575, 6.637, 0.784], [2.566, 3.307, 1.185], [3.442, 3.814, 5.041], [8.933, 5.219, 8.114], [6.064, 4.188, 2.33], [9.752, 2.06, 9.112], [9.453, 10.486, 4.928], [1.94, 9.3, 6.745], [6.443, 3.066, 7.385], [5.232, 1.613, 10.091], [3.417, 6.771, 4.201], [5.138, 5.443, 10.257], [2.413, 10.789, 10.164], [6.387, 5.616, 5.222], [10.251, 3.131, 5.541], [5.916, 0.373, 2.576], [0.807, 8.589, 3.62]], "O": [[9.042, 6.004, 1.179], [4.323, 5.624, 8.503], [0.102, 8.169, 1.568], [0.583, 0.783, 10.228], [2.344, 7.449, 2.581], [5.203, 7.354, 5.441], [5.817, 9.896, 4.451], [8.243, 2.817, 5.378], [6.307, 6.031, 1.144], [9.598, 8.922, 3.701], [5.468, 3.397, 9.147], [6.269, 2.501, 3.433], [2.678, 9.055, 0.244], [8.267, 3.134, 8.284], [4.676, 5.109, 3.764], [10.031, 10.692, 1.386], [7.407, 5.198, 3.583], [1.693, 5.552, 8.025], [9.925, 9.025, 10.168], [7.326, 7.645, 4.225], [7.233, 5.168, 6.98], [4.462, 10.565, 9.604], [1.045, 1.83, 1.725], [10.599, 1.192, 4.424], [1.16, 4.941, 1.876], [1.536, 10.278, 2.984], [3.176, 7.79, 7.766], [10.714, 1.879, 7.251], [5.441, 3.945, 5.801], [2.028, 3.019, 8.572], [0.264, 9.54, 5.534], [3.563, 6.347, 0.496], [10.529, 3.899, 3.74], [8.316, 10.748, 6.521], [0.629, 8.735, 8.085], [8.371, 8.592, 1.466], [6.211, 1.449, 5.81], [8.721, 0.393, 9.037], [10.627, 6.539, 3.604], [2.92, 2.951, 3.166], [6.819, 9.403, 8.169], [6.096, 1.448, 0.907], [1.556, 2.889, 5.432], [6.403, 1.121, 8.313], [2.287, 8.132, 5.09], [9.675, 2.273, 0.252], [9.99, 4.779, 6.506], [1.978, 5.26, 4.243], [3.402, 5.632, 6.1], [4.517, 3.934, 0.883], [7.795, 0.592, 3.77], [7.385, 5.486, 9.788], [1.928, 4.577, 10.536], [7.486, 3.855, 1.015], [4.175, 9.804, 6.77], [2.324, 0.279, 5.533], [5.567, 9.729, 1.441], [2.183, 0.019, 8.188], [9.427, 7.085, 8.387], [0.613, 6.941, 10.006], [4.863, 7.827, 3.065], [5.236, 7.682, 10.063], [3.805, 2.189, 6.385], [4.13, 0.682, 3.496], [3.272, 1.655, 0.02], [10.536, 4.158, 9.124]], "Si": [[5.867, 8.321, 4.273], [3.125, 6.173, 7.607], [9.782, 9.137, 0.903], [10.698, 1.182, 0.795], [7.75, 5.37, 0.507], [10.562, 7.951, 9.122], [1.29, 4.375, 9.059], [0.589, 5.137, 3.404], [7.599, 10.812, 7.982], [7.223, 1.878, 4.602]], "Zr": [[4.954, 8.951, 8.492], [4.375, 8.233, 1.009]]}}, "structure_relaxed_by_dft": {"cubic_cell_side_angstrom": 10.835, "positions_angstrom": {"Hf": [[4.444, 0.395, 5.491], [1.689, 1.215, 3.699], [8.748, 7.116, 2.858], [1.891, 1.725, 7.116], [1.603, 6.676, 0.754], [2.542, 3.315, 1.165], [3.448, 3.801, 5.016], [8.904, 5.216, 8.059], [6.046, 4.17, 2.307], [9.715, 2.074, 9.074], [9.435, 10.453, 4.914], [1.931, 9.281, 6.742], [6.395, 3.056, 7.351], [5.197, 1.603, 10.081], [3.408, 6.76, 4.185], [5.139, 5.386, 10.209], [2.417, 10.702, 10.158], [6.377, 5.621, 5.189], [10.243, 3.117, 5.515], [5.893, 0.392, 2.586], [0.808, 8.563, 3.625]], "O": [[9.04, 5.999, 1.181], [4.275, 5.58, 8.486], [0.085, 8.161, 1.574], [0.594, 0.737, 10.223], [2.325, 7.426, 2.593], [5.173, 7.35, 5.45], [5.788, 9.888, 4.438], [8.234, 2.826, 5.36], [6.293, 6.026, 1.128], [9.573, 8.875, 3.711], [5.447, 3.386, 9.136], [6.255, 2.507, 3.43], [2.688, 8.928, 0.227], [8.23, 3.128, 8.239], [4.694, 5.11, 3.747], [9.971, 10.669, 1.396], [7.416, 5.217, 3.544], [1.655, 5.547, 7.967], [9.802, 8.974, 10.162], [7.312, 7.623, 4.276], [7.192, 5.163, 6.953], [4.463, 10.51, 9.601], [1.03, 1.836, 1.73], [10.581, 1.184, 4.419], [1.192, 4.963, 1.861], [1.545, 10.253, 2.981], [3.147, 7.768, 7.755], [10.692, 1.883, 7.227], [5.436, 3.931, 5.755], [1.996, 3.022, 8.566], [0.269, 9.519, 5.538], [3.587, 6.305, 0.513], [10.542, 3.856, 3.705], [8.299, 10.748, 6.503], [0.616, 8.787, 8.12], [8.306, 8.554, 1.523], [6.198, 1.446, 5.791], [8.698, 0.399, 9.026], [10.612, 6.509, 3.614], [2.92, 2.962, 3.136], [6.828, 9.36, 8.144], [6.08, 1.472, 0.919], [1.577, 2.859, 5.411], [6.368, 1.108, 8.291], [2.282, 8.107, 5.096], [9.66, 2.278, 0.238], [9.96, 4.789, 6.445], [1.992, 5.231, 4.238], [3.413, 5.613, 6.073], [4.506, 3.902, 0.867], [7.785, 0.587, 3.757], [7.394, 5.471, 9.743], [1.921, 4.604, 10.499], [7.465, 3.855, 0.988], [4.175, 9.763, 6.761], [2.322, 0.28, 5.537], [5.513, 9.751, 1.423], [2.216, 0.024, 8.184], [9.394, 7.093, 8.306], [0.583, 6.93, 9.967], [4.881, 7.803, 3.058], [5.265, 7.613, 10.002], [3.819, 2.189, 6.417], [4.104, 0.718, 3.516], [3.245, 1.623, 0.027], [10.483, 4.174, 9.095]], "Si": [[5.856, 8.308, 4.284], [3.1, 6.154, 7.574], [9.708, 9.108, 0.927], [10.664, 1.171, 0.796], [7.75, 5.375, 0.494], [10.499, 7.952, 9.101], [1.265, 4.394, 9.034], [0.608, 5.117, 3.383], [7.579, 10.787, 7.966], [7.219, 1.879, 4.592]], "Zr": [[4.96, 8.908, 8.458], [4.451, 8.164, 0.98]]}}, "run_times": ["melt and quench on the learned potential PET-MAD-S 1.6 (with VASP's single points, to correct its pressure), 6 runs (99 to 102 atoms): 4,678 to 7,222 s each on 4 vCPUs (AMD EPYC, Intel Xeon).", "r²SCAN+rVV10 relaxation in VASP, 6 runs (99 to 102 atoms): 303 to 609 s each on 16 vCPUs (AMD EPYC, Intel Xeon).", "r²SCAN response to a field in VASP, 4 runs (99 to 102 atoms): 1,027 to 2,019 s each on 16 vCPUs (AMD EPYC, Intel Xeon).", "r²SCAN+rVV10 force constants in VASP, 4 runs (99 to 102 atoms): 677 to 1,091 s each on 16 vCPUs (AMD EPYC).", "r²SCAN+rVV10 elastic constants in VASP, 6 runs (99 to 102 atoms): 708 to 1,473 s each on 16 vCPUs (AMD EPYC, Intel Xeon).", "HSE06 levels in VASP, 4 runs (99 to 102 atoms): 166 to 246 s each on 16 vCPUs (AMD EPYC).", "r²SCAN optical spectrum in VASP, 4 runs (99 to 102 atoms): 507 to 865 s each on 16 vCPUs (AMD EPYC, Intel Xeon)."]}